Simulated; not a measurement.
{"property": "how strain changes a hop's barrier", "host": "rutile GeO2", "formula": "GeO2", "defect": "an interstitial K", "symbol": "K_i", "method": "Plane-wave PAW DFT, in a supercell of 144 sites with one k-point away from Γ, Gaussian smearing of 0.01 eV and no symmetry, at 0 K and without vibrations, dispersion or spin–orbit coupling. The starts are the lowest form and the highest saddle of the lowest path for long-range travel that a search with elastic bands had found in r²SCAN, without strain and with an older build. r²SCAN relaxed the atoms to 0.005 eV/Å without strain, and to 0.01 at each strain of the series. The saddle, to twice those forces, came from a minimum-mode search that tested its curvature and order once but not its ends, and was mostly followed by relaxations across that mode and our own Newton steps along it. HSE06 and PBEsol each moved the atoms again, without strain. Each method has its own lattice and elastic constants, and its cutoff's middle is 570 eV in r²SCAN, 510 eV in HSE06 and 510 eV in PBEsol. Each relaxed cell was searched for lower electronic states. A strained one starts from the unstrained structure and magnetic order, so another form may come lower under strain. Dipoles come from the stress less the perfect supercell's, averaged over the defect's own symmetry. Charged formation energies have Kumagai and Oba's correction, with r²SCAN's static permittivity and its slope in the strain. Their dipoles take the band edge's own slope, in place of the program's estimated offset. A barrier is a plain difference of energies.", "known_error": "This kind missed its check against measurements. The main methods missed five measured migration volumes, all small, by 93% of their mean size on average. Only one was in a host with a gap, germanium, where r²SCAN has the right sign but over twice the size. No saddle's anisotropy was checked. A migration volume can depend on the supercell's size, mostly in oxides and Ge. In r²SCAN a larger supercell changed 13 of 77 migration volumes by over 10% and 0.5 Å³, with a median of 19% among those. Ten of them were among the 32 in oxides, and two among the five in Ge.", "definitions": "Strain and stress are positive in tension. The conventional cell's a lies along x and its b in the plane of x and y, and tensors are listed as xx, yy, zz, yz, xz and xy. The elastic dipole is minus the formation energy's slope in the strain, with the atoms' chemical potentials fixed. The relaxation volume is that energy's slope in the pressure, where 1 Å³ is 6.24 meV/GPa. It's the crystal's change of volume at a fixed number of sites. An atom's listed neighbours are only its nearest, and may leave out bonds that are over about a tenth longer. A charged defect's values depend on where its electrons go, and have the Fermi level tied to the valence band's top unless they name the conduction band. Where a strain splits either edge, dipoles and slopes take its mean. The barrier is the saddle's energy over the lowest form's, which needn't lie beside it, and leaves out the defect's formation. The migration dipole is the saddle's less the mean over the lowest form's orientations, and a positive migration volume means that pressure raises the barrier. Under biaxial strain the crystal is a film on the named plane with a free face, and under uniaxial stress a bar along the named direction with free sides, both by linear elasticity. Slopes are for the printed orientation under each equivalent plane or direction. The series takes at each sign the one that lowers the energy most, as if the defect could turn, and does so for the form and the saddle separately, so it gives the easiest copy of this hop, which needn't be enough for long-range travel. The barrier's slopes hold only while a strain splits the lowest form's orientations by less than kT.", "notes": ["This charge needn't be the stable one at a given Fermi level.", "Without strain, one such path runs only along one line, or any equivalent one, and the search found none as low that spreads further."], "host_crystal": {"space_group": "P4_2/mnm", "a_b_c_Å": {"r²SCAN": [4.412, 4.412, 2.87], "HSE06": [4.408, 4.408, 2.861], "PBEsol": [4.428, 4.428, 2.884]}, "volume_per_atom_Å3": {"r²SCAN": 9.31, "HSE06": 9.27, "PBEsol": 9.42}, "bulk_modulus_GPa": {"r²SCAN": 241, "HSE06": 244, "PBEsol": 220}, "elastic_constants_in_r²SCAN_GPa": {"C11": 324, "C12": 181, "C13": 177, "C33": 581, "C44": 157, "C66": 259}, "band_gap_eV": {"r²SCAN": 2.5, "HSE06": 3.85, "PBEsol": 1.58}, "gap_under_pressure_meV_per_GPa": {"r²SCAN": 51.4, "HSE06": 52.8, "PBEsol": 51.4}}, "lowest_form": {"charge": 1, "net_spin_μB": 0, "structure_in_r²SCAN": {"point_group_within_0.1_Å": "-4", "in_words": "One K lies between the sites, with 4 O at 2.16 Å, 4 O at 2.60 Å and 4 Ge at 2.60 Å. The host's other largest moves are O by 0.43 Å, O by 0.43 Å, O by 0.43 Å and O by 0.43 Å.", "nearest_atoms_Å": ["K 0.00 0.00 0.00", "O -1.73 1.07 0.74", "O -1.07 -1.72 -0.74", "O 1.73 -1.07 0.74", "O 1.07 1.72 -0.74", "O -0.83 -1.35 2.05", "Ge -2.50 0.08 -0.72", "Ge 0.08 2.50 0.72", "O -1.35 0.83 -2.06", "O 0.83 1.35 2.05", "Ge -0.08 -2.50 0.72", "Ge 2.50 -0.08 -0.72", "O 1.35 -0.83 -2.06"]}, "Bader_charges_and_volumes_in_r²SCAN": "K +0.68 e and 10.7 Å³; the perfect host's Ge +2.61 e and 5.9 Å³; the perfect host's O -1.31 e and 11.0 Å³", "elastic_dipole_eV": {"r²SCAN": [44.5, 44.5, 13.9, 0.0, 0.0, 0.0], "HSE06": [45.9, 45.9, 13.6, 0.0, 0.0, 0.0], "PBEsol": [39.4, 39.4, 13.1, 0.0, 0.0, 0.0]}, "relaxation_volume_Å3": {"r²SCAN": 26.4, "HSE06": 27.1, "PBEsol": 25.8}, "relaxation_volume_with_the_Fermi_level_at_the_conduction_band_Å3": {"r²SCAN": 34.7, "HSE06": 35.5, "PBEsol": 34.1}}, "saddle": {"charge": 1, "net_spin_μB": 0, "structure_in_r²SCAN": {"point_group_within_0.1_Å": "2/m", "in_words": "One K lies between the sites, with 6 O at 2.13 to 2.28 Å, 2 Ge at 2.55 Å and 4 Ge at 2.80 Å. One O has 2 Ge at 1.88 Å and 1 K at 2.13 Å, and lies 0.54 Å from a site of O, which in the perfect crystal has 3 neighbours at a mean 1.89 Å. The host's other largest moves are O by 0.53 Å, Ge by 0.35 Å and Ge by 0.35 Å.", "nearest_atoms_Å": ["O 0.91 -0.56 0.00", "K -0.91 0.56 0.00", "Ge 1.50 0.49 -1.44", "Ge 1.50 0.49 1.44", "O -2.72 1.68 0.00", "O -1.84 -0.96 1.41", "O 0.03 2.09 1.41", "O 0.03 2.09 -1.41", "O -1.84 -0.96 -1.41", "Ge -0.99 -1.99 0.00", "Ge -0.82 3.11 0.00", "Ge -3.31 0.64 1.44", "Ge -3.31 0.64 -1.44"]}, "Bader_charges_and_volumes_in_r²SCAN": "K +0.69 e and 10.8 Å³; O -1.24 e and 10.2 Å³", "elastic_dipole_eV": {"r²SCAN": [47.9, 44.5, 15.8, 0.0, 0.0, -0.5], "HSE06": [49.5, 45.7, 15.5, 0.0, 0.0, -0.2], "PBEsol": [42.4, 39.4, 15.0, 0.0, 0.0, -1.0]}, "relaxation_volume_Å3": {"r²SCAN": 27.6, "HSE06": 28.2, "PBEsol": 27.0}, "relaxation_volume_with_the_Fermi_level_at_the_conduction_band_Å3": {"r²SCAN": 35.8, "HSE06": 36.6, "PBEsol": 35.2}}, "hop": {"largest_moves_between_its_ends": "K by (0.0, 0.0, 1.4) Å", "barrier_eV": {"r²SCAN": 0.25, "HSE06": 0.22, "PBEsol": 0.22}, "migration_dipole_eV": {"r²SCAN": [3.4, -0.1, 1.9, 0.0, 0.0, -0.5], "HSE06": [3.6, -0.2, 1.9, 0.0, 0.0, -0.2], "PBEsol": [3.0, 0.0, 1.9, 0.0, 0.0, -1.0]}, "migration_volume_Å3": {"r²SCAN": 1.1, "HSE06": 1.1, "PBEsol": 1.1}, "slopes_of_the_barrier": {"meV_per_%_of_biaxial_strain": {"(0 0 1)": {"r²SCAN": -22, "HSE06": -22, "PBEsol": -18}}, "meV_per_%_of_strain_under_uniaxial_stress": {"[1 0 0]": {"r²SCAN": -32, "HSE06": -34, "PBEsol": -27}, "[0 1 0]": {"r²SCAN": 20, "HSE06": 21, "PBEsol": 18}}}, "classical_rates_with_an_assumed_prefactor_of_1e13_per_s": {"at_400_°C": {"log10_of_hops_per_s": {"r²SCAN": 11.2, "HSE06": 11.3, "PBEsol": 11.4}, "factor_at_1_GPa_of_pressure": {"r²SCAN": 0.88, "HSE06": 0.89, "PBEsol": 0.88}, "range_of_the_methods_in_decades": 0.2}}}, "agreement_of_the_methods": "Each of the defect's volumes and slopes has 3 methods. Of the 8 that aren't close to zero, they agree on every sign, and their range is a median 5% of the largest size.", "series_in_r²SCAN": {"hydrostatic_pressure": {"volume_change_%": [-1.5, 0.0, 1.5], "pressure_GPa": [3.79, 0.0, -3.44], "lowest_form": {"mean_distance_from_K_to_its_4_nearest_O_Å": [2.146, 2.159, 2.173]}, "saddle": {"mean_distance_from_K_to_its_6_nearest_O_Å": [2.216, 2.23, 2.244]}, "barrier_eV": [0.272, 0.245, 0.22]}, "biaxial_strain_on_(0 0 1)": {"strain_%": [-2.0, -1.0, 0.0, 1.0, 2.0], "stress_GPa": [-8.91, -4.21, 0.0, 3.72, 6.98], "volume_change_per_unit_strain": 1.39, "lowest_form": {"mean_distance_from_K_to_its_4_nearest_O_Å": [2.128, 2.141, 2.159, 2.178, 2.197]}, "saddle": {"mean_distance_from_K_to_its_6_nearest_O_Å": [2.198, 2.213, 2.23, 2.247, 2.264]}, "barrier_eV": [0.297, 0.268, 0.245, 0.22, 0.186]}, "uniaxial_stress_along_[1 0 0]_unless_another_is_named": {"strain_%": [-1.0, 0.0, 1.0], "stress_GPa": [-2.09, 0.0, 2.06], "volume_change_per_unit_strain": 0.37, "lowest_form": {"mean_distance_from_K_to_its_4_nearest_O_Å": [2.154, 2.159, 2.164]}, "saddle": {"direction": ["[0 1 0]", null, "[1 0 0]"], "mean_distance_from_K_to_its_6_nearest_O_Å": [2.223, 2.23, 2.232]}, "barrier_eV": [0.226, 0.245, 0.215]}}, "run_times": ["r²SCAN relaxation and search for lower states of the perfect supercell, in the DFT code (144 atoms): 155 s on 8 vCPUs (Intel Xeon).", "r²SCAN relaxation and search for lower states, in the DFT code (145 atoms): 343 s on 8 vCPUs (Intel Xeon).", "r²SCAN relaxations and searches for lower states under strain of the perfect supercell, in the DFT code, 4 runs (144 atoms): 183 to 333 s each on 8 vCPUs (AMD EPYC).", "r²SCAN relaxations and searches for lower states under strain, in the DFT code (145 atoms): 1,209 s on 8 vCPUs (AMD EPYC 9755).", "r²SCAN saddle search and search for lower states, in the DFT code (145 atoms): 693 s on 8 vCPUs (AMD EPYC 9755).", "r²SCAN saddle searches and searches for lower states under strain, in the DFT code (145 atoms): 1,133 s on 8 vCPUs (AMD EPYC 9755).", "HSE06 relaxation and search for lower states of the perfect supercell, in the DFT code (144 atoms): 21 s on one H200.", "HSE06 relaxation and search for lower states, in the DFT code (145 atoms): 25 s on one H100.", "HSE06 saddle search and search for lower states, in the DFT code (145 atoms): 25 s on one H100.", "PBEsol relaxation and search for lower states of the perfect supercell, in the DFT code (144 atoms): 51 s on 8 vCPUs (AMD EPYC).", "PBEsol relaxation and search for lower states, in the DFT code (145 atoms): 113 s on 8 vCPUs (AMD EPYC 9755).", "PBEsol saddle search and search for lower states, in the DFT code (145 atoms): 100 s on 8 vCPUs (AMD EPYC 9755)."]}